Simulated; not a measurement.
{"material": "amorphous Ge₂₄Te₇₆", "family": "selector and phase-change alloys", "design": {"base": "Te", "second": "Ge", "second_percent": 24, "third": null, "third_percent": 0, "fourth": null, "fourth_percent": 0}, "nominal_atomic_percent": {"Ge": 24.0, "Te": 76.0}, "method": "One cell of this glass, which learned potentials quenched from the melt and DFT then relaxed. One cell's values scatter about the glass's. The melts were cooled under a load, which was chosen to bring six trial glasses near their measured densities. So fast a quench leaves more disorder than a real glass has, and the composition may really crystallise or unmix. VASP then calculated the cells in r²SCAN+rVV10 at one k-point, without spin. A cell counts as relaxed if no force is over 0.15 eV/Å. A learned potential proposes how the ions follow a strain or a field, and directions in which it slides are pinned. That can leave one cell's modulus a fifth too high. The moduli are Voigt's averages, an upper bound. Neighbours are counted within 0.4 Å of the sum of their covalent radii but not across four-membered rings, and their means are over the atoms. The mean bond length averages each kind of bond's median. The formation energy is from the elements' crystals and molecules, whose runs had their own cutoff and k-meshes, with no correction. The electrons' responses are plain r²SCAN's. The spectrum is of independent electrons on a finer mesh, with the empty bands raised by HSE06's shift. Tauc's line is fitted where α is 100,000 to 400,000 per cm. The index is at 1550 nm, from that spectrum alone. The index leaves out the defects' absorption, below the Tauc gap or under 0.25 eV in r²SCAN. A nearly gapless cell's index can be a fifth from the others'.", "check_against_measurements": {"summary": "Against measurements on chalcogenide films and glasses, this method's mean error, and its root-mean-square error in a change, were: density 3% low and 4% (32 cases, and 1 with no value); Young's modulus 14% low and 20% (32 cases); index 7% high and 11% (18 cases); dielectric constant κ 4% high and 24% (8 cases, and 2 with no value); Tauc gap 22% low and 29% (27 cases). Over amorphous materials of all sorts, they were 1% high and 2% for 50 bond lengths, and 1% high and 13% for 53 coordination numbers. Between like materials the Tauc gap did no better than predicting no change. There were too few cases to judge dielectric constant κ. No formation energy or thermal conductivity was compared.", "properties": {"density": {"bar": "met", "least_change_taken_as_resolved": "10%"}, "Young's modulus": {"bar": "missed, with an error in a change of 20%, against a bar of 13% and 44% for predicting no change", "least_change_taken_as_resolved": "22%"}, "refractive index": {"bar": "missed, with an error in a change of 11%, against a bar of 3.5% and 22% for predicting no change", "least_change_taken_as_resolved": "13%"}, "mean bond length": {"bar": "missed, with an error in a change of 2.7% among films, against a bar of 2% and 22% for predicting no change", "least_change_taken_as_resolved": "4%"}, "mean coordination number": {"bar": "missed, with an error in a change of 13% (15% among films), against a bar of 10% and 69% for predicting no change", "least_change_taken_as_resolved": "17%"}}, "failed": {"Tauc gap, between like materials": "an error in a change of 29%, against a bar of 9% and 24% for predicting no change"}}, "atoms_in_the_cell": {"Ge": 24, "Te": 76}, "density_g_per_cm3": 5.292, "youngs_modulus_gpa": 19.936, "mean_coordination": 2.52, "mean_bond_length_angstrom": 2.683, "formation_energy_ev_per_atom": 0.065, "static_dielectric_constant": 25.011, "refractive_index": 4.081, "tauc_gap_ev": 0.772, "bulk_modulus_gpa": 16.689, "shear_modulus_gpa": 7.663, "electronic_dielectric_constant": 14.001, "hse06_gap_between_levels_at_gamma_ev": 0.836, "failures": [], "structure_from_the_learned_potential": {"cubic_cell_side_angstrom": 15.153, "positions_angstrom": {"Ge": [[9.488, 5.325, 2.315], [7.069, 10.898, 4.039], [1.474, 4.718, 11.749], [7.616, 3.246, 7.414], [7.402, 14.588, 8.114], [9.144, 8.862, 6.177], [14.055, 13.092, 4.556], [6.863, 14.108, 13.315], [5.042, 9.898, 7.014], [4.306, 14.174, 0.958], [1.37, 3.625, 5.032], [6.742, 10.81, 0.562], [13.248, 4.996, 6.424], [12.543, 10.476, 8.289], [13.767, 1.163, 14.852], [1.033, 10.275, 13.285], [8.996, 2.263, 13.484], [11.41, 4.971, 13.521], [3.325, 7.311, 13.777], [11.61, 7.889, 14.71], [3.153, 13.711, 12.349], [13.043, 11.36, 0.523], [3.507, 12.857, 8.649], [13.936, 0.382, 3.997]], "Te": [[11.636, 1.546, 4.494], [7.433, 8.483, 10.459], [11.916, 13.465, 1.638], [1.63, 13.848, 10.227], [6.405, 4.544, 11.188], [8.02, 1.631, 9.393], [11.488, 12.727, 7.28], [5.82, 7.952, 13.488], [14.369, 9.953, 2.31], [0.076, 1.595, 12.735], [2.838, 6.714, 2.991], [10.159, 9.691, 10.976], [12.519, 7.357, 1.926], [6.444, 8.18, 1.044], [7.552, 2.023, 5.081], [5.475, 4.796, 7.898], [8.167, 12.59, 9.657], [0.655, 1.165, 5.646], [0.608, 4.93, 7.184], [6.877, 8.284, 4.207], [3.631, 4.976, 14.933], [3.149, 7.943, 7.214], [2.602, 7.049, 11.278], [13.557, 0.424, 10.822], [6.647, 0.029, 0.482], [0.05, 9.208, 11.053], [3.326, 2.872, 11.297], [9.477, 6.372, 14.595], [11.804, 11.884, 4.228], [14.289, 4.677, 10.546], [7.596, 5.082, 4.441], [4.951, 10.878, 9.529], [7.178, 11.507, 13.229], [1.022, 4.348, 14.341], [8.712, 6.01, 10.906], [6.985, 8.035, 7.648], [4.977, 14.443, 7.183], [12.584, 7.493, 5.799], [13.101, 6.806, 12.824], [0.767, 12.218, 2.964], [14.653, 2.344, 8.991], [4.561, 11.69, 3.974], [3.818, 2.352, 2.465], [2.05, 8.635, 4.817], [5.272, 14.83, 11.411], [3.519, 11.178, 12.967], [10.745, 13.705, 9.793], [10.928, 10.357, 14.519], [8.18, 11.443, 6.28], [14.378, 9.397, 6.806], [9.934, 7.961, 2.972], [14.683, 12.309, 13.871], [8.657, 14.631, 5.81], [10.594, 3.334, 11.697], [9.458, 5.127, 7.229], [8.407, 11.963, 2.136], [10.866, 8.462, 8.543], [2.428, 15.042, 14.509], [2.228, 12.112, 6.496], [13.035, 11.079, 10.819], [9.96, 2.189, 0.795], [6.69, 3.462, 13.74], [11.727, 3.678, 8.118], [0.097, 1.129, 1.844], [4.171, 11.508, 1.149], [6.802, 4.957, 1.779], [14.767, 12.984, 7.142], [1.521, 8.575, 0.065], [3.624, 2.813, 8.568], [12.683, 4.038, 4.032], [9.087, 15.031, 12.442], [3.994, 3.439, 4.964], [12.391, 3.441, 0.385], [0.589, 5.107, 2.981], [4.032, 14.833, 3.437], [12.068, 14.601, 14.092]]}}, "structure_relaxed_by_dft": {"cubic_cell_side_angstrom": 15.312, "positions_angstrom": {"Ge": [[9.494, 5.347, 2.637], [7.232, 11.017, 3.978], [1.473, 4.686, 11.897], [7.795, 3.258, 7.437], [7.47, 14.757, 8.038], [9.055, 8.76, 6.052], [14.248, 13.368, 4.597], [6.979, 14.198, 13.31], [5.205, 9.989, 7.01], [4.362, 14.346, 0.866], [1.438, 3.725, 5.09], [6.824, 10.937, 0.428], [13.465, 4.991, 6.582], [12.718, 10.336, 8.598], [13.83, 1.092, 15.046], [1.004, 10.492, 13.629], [8.961, 2.233, 13.587], [11.525, 4.942, 13.68], [3.208, 7.374, 14.089], [11.901, 7.871, 14.986], [3.163, 13.858, 12.446], [13.14, 11.496, 0.627], [3.559, 13.105, 8.573], [14.203, 0.486, 4.012]], "Te": [[11.884, 1.581, 4.579], [7.636, 8.667, 10.644], [11.983, 13.619, 1.686], [1.702, 13.99, 10.257], [6.388, 4.581, 11.335], [8.029, 1.611, 9.425], [11.694, 12.533, 7.567], [5.634, 8.067, 13.532], [14.397, 10.108, 2.491], [0.024, 1.582, 12.942], [2.851, 6.836, 3.083], [10.345, 9.815, 11.1], [12.607, 7.462, 2.159], [6.662, 8.315, 0.772], [7.795, 2.082, 5.094], [5.53, 4.689, 7.89], [8.15, 12.763, 9.62], [0.835, 1.215, 5.571], [0.671, 4.962, 7.285], [6.936, 8.406, 4.192], [3.625, 5.052, 15.217], [3.228, 8.161, 7.301], [2.5, 7.091, 11.568], [13.505, 0.505, 11.089], [6.772, 15.206, 0.352], [15.299, 9.253, 11.469], [3.344, 2.855, 11.373], [9.719, 6.428, 14.797], [11.861, 12.46, 4.274], [14.437, 4.654, 10.644], [7.42, 5.232, 4.486], [5.1, 11.218, 9.48], [7.255, 11.599, 13.251], [1.073, 4.265, 14.495], [8.685, 6.079, 11.129], [7.025, 8.144, 7.931], [5.035, 14.684, 7.096], [12.724, 7.491, 6.063], [13.313, 6.704, 13.023], [0.718, 12.367, 2.986], [14.759, 2.266, 9.224], [4.771, 12.039, 3.937], [3.63, 2.406, 2.366], [2.202, 8.858, 4.846], [5.305, 14.961, 11.489], [3.49, 11.34, 13.169], [10.734, 13.931, 9.734], [11.196, 10.321, 14.654], [8.598, 11.462, 6.074], [14.45, 9.586, 6.805], [9.914, 8.073, 2.938], [14.754, 12.548, 14.149], [8.901, 14.865, 5.886], [10.562, 3.377, 11.847], [9.619, 5.2, 7.416], [8.536, 12.014, 1.988], [11.078, 8.329, 8.769], [2.435, 15.219, 14.599], [2.283, 12.463, 6.379], [13.18, 11.128, 11.089], [9.935, 2.102, 0.757], [6.678, 3.513, 13.9], [11.871, 3.729, 8.271], [0.134, 1.213, 1.804], [4.246, 11.669, 1.166], [6.904, 4.975, 1.754], [14.912, 12.93, 7.171], [1.483, 8.735, 0.214], [3.742, 2.705, 8.647], [12.856, 4.107, 4.161], [9.206, 15.163, 12.463], [4.052, 3.486, 4.872], [12.367, 3.329, 0.413], [0.599, 5.232, 3.089], [4.225, 15.101, 3.344], [12.144, 14.743, 14.101]]}}, "run_times": ["melt and quench on a learned NEP in LAMMPS, and an anneal on PET-MAD-S 1.6, 6 runs (100 atoms): 872 to 1,096 s each on 4 vCPUs (AMD EPYC).", "r²SCAN+rVV10 relaxation in VASP, 6 runs (100 atoms): 764 to 2,075 s each on 16 vCPUs (AMD EPYC, Intel Xeon).", "r²SCAN response to a field in VASP, 4 runs (100 atoms): 1,755 to 3,800 s each on 16 vCPUs (AMD EPYC, Intel Xeon).", "r²SCAN+rVV10 force constants in VASP, 4 runs (100 atoms): 500 to 889 s each on 16 vCPUs (AMD EPYC, Intel Xeon).", "r²SCAN+rVV10 elastic constants in VASP, 6 runs (100 atoms): 815 to 1,990 s each on 16 vCPUs (AMD EPYC, Intel Xeon).", "HSE06 levels in VASP, 4 runs (100 atoms): 275 to 315 s each on 16 vCPUs (AMD EPYC, Intel Xeon).", "r²SCAN optical spectrum in VASP, 4 runs (100 atoms): 399 to 823 s each on 16 vCPUs (AMD EPYC, Intel Xeon)."]}